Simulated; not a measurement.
{"formula": "SrZnO2", "space_group": "Pnma", "property": "Raman spectrum", "method": {"name": "harmonic modes at Γ, from force constants, Born charges and Raman tensors by perturbation theory in r²SCAN, with Placzek's formula for a powder's areas at 532 nm and 300 K, off resonance", "program": "The DFT code, with our own scripts for the modes, their symmetries and their areas", "known_error": "In our tests on 40 insulators, half of 110 measured Raman lines were met within 1.4%, and nine in ten within 7%; the line of largest area was the one that is measured strongest in 8 of 10 crystals (whose spectra we took from memory), and no efficiency was set against a measured one."}, "notes": ["Strongest means of largest area. Widths aren't calculated, and a narrow line may stand taller.", "The remaining notes are on the crystal's structure and ground state.", "The gap in r²SCAN is typically 20 to 30% too narrow, by our tests."], "caution": "Some of these results are doubtful; see the notes after them.", "values": {"lines_allowed_by_symmetry": 24, "strongest_line_cm-1": 408, "strongest_line_percent_of_area": 22, "strongest_line_efficiency_1e-9_per_cm_per_sr": 27, "total_efficiency_1e-9_per_cm_per_sr": 120, "lines": [{"frequency_cm-1": 42, "symmetry": "Ag", "area_percent_of_strongest": null, "kinetic_energy_and_motion": "Sr 51%, Zn 41%"}, {"frequency_cm-1": 120, "symmetry": "Ag", "area_percent_of_strongest": 66, "kinetic_energy_and_motion": "Sr 62%, Zn 31%"}, {"frequency_cm-1": 122, "symmetry": "B3g", "area_percent_of_strongest": 21, "kinetic_energy_and_motion": "Zn 82%"}, {"frequency_cm-1": 138, "symmetry": "Ag", "area_percent_of_strongest": 24, "kinetic_energy_and_motion": "Zn 40%, Sr 38%, O 22%"}, {"frequency_cm-1": 205, "symmetry": "B2g", "area_percent_of_strongest": 25, "kinetic_energy_and_motion": "Zn 56%, O 27%, Sr 16%"}, {"frequency_cm-1": 261, "symmetry": "Ag", "area_percent_of_strongest": 44, "kinetic_energy_and_motion": "Zn 55%, Sr 28%, O 17%"}, {"frequency_cm-1": 408, "symmetry": "Ag", "area_percent_of_strongest": 100, "kinetic_energy_and_motion": "O 89%; stretches Zn–O"}, {"frequency_cm-1": 445, "symmetry": "B3g", "area_percent_of_strongest": 51, "kinetic_energy_and_motion": "O 90%; stretches Zn–O"}, {"frequency_cm-1": 495, "symmetry": "Ag", "area_percent_of_strongest": 23, "kinetic_energy_and_motion": "O 93%; stretches Zn–O"}, {"frequency_cm-1": 651, "symmetry": "B2g", "area_percent_of_strongest": 8, "kinetic_energy_and_motion": "O 94%; stretches Zn–O"}], "other_lines_cm-1": [79, 104, 115, 128, 149, 163, 223, 241, 247, 288], "optical_modes_by_where_symmetry_allows_them": {"Raman": "8Ag + 4B1g + 8B2g + 4B3g", "infrared": "7B1u + 3B2u + 7B3u", "neither Raman nor infrared": "4Au"}, "mean_electronic_permittivity": 3.88}, "structure": {"cell": {"a": 5.818, "b": 3.337, "c": 11.331}, "sites": [["Sr", "4c", 0.1924, 0.25, 0.1311], ["Zn", "4c", 0.2935, 0.25, 0.8689], ["O", "4c", 0.049, 0.25, 0.7418], ["O", "4c", 0.2619, 0.25, 0.4585]], "relaxed_in": "r²SCAN", "starting_structure": "a measured one from the Crystallography Open Database"}, "ground_state": {"method": "r²SCAN", "program": "dft", "energy_above_hull_meV_per_atom": 0, "magnetic_order": "none"}, "notes_on_the_results": {"notes": ["Of the 24 lines, 10 are described in full, and 4 of the highest aren't listed at all. What is described has about 80% of the area, and takes in the 8 strongest above 50 cm⁻¹.", "Its lines under 50 cm⁻¹ aren't counted among the strongest, in the shares or in the efficiencies. They lie close to the laser's own line, and their areas go nearly as the inverse square of an unsure frequency. As calculated, and in percent of the strongest line above 50 cm⁻¹, the area is 162 at 42 cm⁻¹.", "With a least direct gap of only 2.78 eV in r²SCAN, the Raman strengths are rough, and in our test a gap of 1.2 eV gave ZnO the wrong strongest line. They grow fast as a gap narrows, so any error in the gap shows in them, and a laser of 2.33 eV that is near the real gap, or above it, gives other strengths, by resonance.", "A separate calculation of its harmonic spectrum, by frozen waves, found no imaginary mode at its own wavevectors.", "The remaining notes are on the crystal's structure and ground state.", "Learned potentials relaxed some other structures of this formula and put them higher, and DFT didn't calculate them, so one may still be lower."]}, "run_times": {"this_property": ["r²SCAN DFPT Γ-point phonons, permittivity and Born charges with their ground state (16 atoms, 64 k-points, 288-point k-mesh for the field's response in a reduced basis): 5.8 min on 16 vCPUs (AMD EPYC).", "r²SCAN DFPT Raman tensors and χ⁽²⁾ with their ground state (16 atoms, 56 k-points, 240-point k-mesh for the field's response in a reduced basis): 22 min on 16 vCPUs (AMD EPYC).", "Together these used 7.5 vCPU-hours."]}}